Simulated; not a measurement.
{"formula": "V3WMo3", "space_group": "P2_1/m", "property": "electric field gradients and quadrupole couplings", "method": {"name": "r²SCAN", "program": "dft", "known_error": "In our tests on 74 crystals, 83 quadrupole couplings of various elements lay typically 10% from the measured ones, and within 25% four times in five, though small ones can be far off."}, "notes": ["The gradients are for atoms at rest. Vzz is the tensor's principal value of largest size. A coupling is the size of eQVzz/h, for the isotope's tabulated quadrupole moment Q (Stone, IAEA, INDC(NDS)-0833, 2021). A site's number counts its element's sites in the structure's order.", "Spin–orbit coupling is left out, which can move the gradients at and beside W. In our tests it moved some heavy elements' by next to nothing, and Bi's in Bi₂Se₃ by over half.", "We haven't compared a gradient at W with measurement, so the known error doesn't cover it."], "caution": "Some of these results are doubtful; see the notes after them.", "values": {"sites": {"V1": {"Vzz_1e21_V_per_m2": 0.4, "asymmetry": 0.07, "Vzz_axis": "at 40° to its shortest bond (to Mo)", "isotope": "51V", "quadrupole_coupling_size_MHz": 0.504, "highest_NQR_line_MHz": 0.108}, "V2": {"Vzz_1e21_V_per_m2": -0.5, "asymmetry": 0.87, "Vzz_axis": "along b", "isotope": "51V", "quadrupole_coupling_size_MHz": 0.634, "highest_NQR_line_MHz": 0.125}, "V3": {"Vzz_1e21_V_per_m2": -0.48, "asymmetry": 0.3, "Vzz_axis": "along its bonds to V and W", "isotope": "51V", "quadrupole_coupling_size_MHz": 0.609, "highest_NQR_line_MHz": 0.129}, "W": {"Vzz_1e21_V_per_m2": -1.43, "asymmetry": 0.97}, "Mo1": {"Vzz_1e21_V_per_m2": -1.24, "asymmetry": 0.2, "isotope": "95Mo", "quadrupole_coupling_size_MHz": 0.657, "highest_NQR_line_MHz": 0.196}, "Mo2": {"Vzz_1e21_V_per_m2": -0.68, "asymmetry": 0.23, "isotope": "95Mo", "quadrupole_coupling_size_MHz": 0.363, "highest_NQR_line_MHz": 0.108}, "Mo3": {"Vzz_1e21_V_per_m2": -1.2, "asymmetry": 0.02, "isotope": "95Mo", "quadrupole_coupling_size_MHz": 0.64, "highest_NQR_line_MHz": 0.192}}}, "structure": {"cell": {"a": 6.714, "b": 4.355, "c": 7.526, "beta": 111.92}, "sites": [["V", "2e", 0.0722, 0.25, 0.1079], ["V", "2e", 0.3551, 0.25, 0.5338], ["V", "2e", 0.9269, 0.25, 0.3926], ["W", "2e", 0.7897, 0.25, 0.6775], ["Mo", "2e", 0.2101, 0.25, 0.8177], ["Mo", "2e", 0.4997, 0.25, 0.2543], ["Mo", "2e", 0.6468, 0.25, 0.9643]], "relaxed_in": "r²SCAN", "starting_structure": "a calculated one from the Alexandria database"}, "ground_state": {"method": "r²SCAN", "program": "dft", "energy_above_hull_meV_per_atom": 19, "magnetic_order": "none"}, "notes_on_the_results": {"notes": ["By Löwdin's projections, V1's d orbitals hold 3.93 electrons, and dxy + dx²−y² − (dxz + dyz)/2 − dz² is +0.02, with z along the axis of Vzz; V2's d orbitals hold 3.92 electrons, and dxy + dx²−y² − (dxz + dyz)/2 − dz² is −0.01, with z along the axis of Vzz; V3's d orbitals hold 3.93 electrons, and dxy + dx²−y² − (dxz + dyz)/2 − dz² is −0.03, with z along the axis of Vzz. These counts move charge from anions to cations, so they compare only between sites with like neighbours, and to about 0.03 electron. A positive imbalance makes Vzz more positive, but uneven p orbitals, which aren't counted, often outweigh it.", "At W, Mo1, Mo2 and Mo3, a coarser mesh of k-points may change the gradient by up to a quarter, or by 0.04 × 10²¹ V/m² where it is small.", "Where the asymmetry is near 1, Vzz's sign and axis say little."]}, "run_times": {"this_property": ["r²SCAN single point with electric field gradients, 2 runs (14 atoms): 17 s (480 k-points) and 28 s (896 k-points) on 16 vCPUs (AMD EPYC).", "r²SCAN single point (14 atoms, 420 k-points): 24 s on 16 vCPUs (AMD EPYC).", "Together these used 18 vCPU-minutes."]}}